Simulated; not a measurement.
{"formula": "C10H14O5", "space_group": "P-1", "property": "orbital make-up of the electronic states", "method": {"name": "r²SCAN+rVV10, with Löwdin's projections of the states", "program": "our DFT code", "known_error": "In our tests on 61 crystals, our DFT code and VASP agreed within 0.05 eV on a centre and 1 point on a share nine times in ten, but another choice of orbitals often changes a share by 10 to 60% of itself, and typically moves a centre by 0.1 eV, or by 0.3 for an early metal's d and 0.7 for a metal's p."}, "notes": ["Our DFT code projects the states on free atoms' orbitals, made orthogonal by Löwdin's method, and our own script averages over energy, so counts and shares are approximate.", "A shell's centre is the mean energy of the middle 80% of its filled states, over all its element's atoms, and its marks are the means around their 10% and 90% points. Its count includes its share of the bonds, so a formally empty shell has one too.", "What a shell has below the lowest energy that is counted, as in the 2s bands of N, O and F, is left out, so its count can be short.", "Energies are from the valence-band top, and states are counted down to −12 eV. A shell may have gaps between its marks, so its centre is a mean and needn't be a level. Weight in a distant band can pull a mark far out, and the centre too.", "The shares of the highest filled and the lowest empty state are means over any states that are degenerate with them. Those within 0.3 eV can differ, since a flatter band nearby can outweigh that state.", "The rest of the states lies in shells that aren't named, such as most elements' outer s, or in no orbital, as between the atoms.", "The remaining notes are on the crystal's structure and ground state.", "In a crystal of molecules, the gap in r²SCAN+rVV10 was typically 35 to 45% narrower than by G₀W₀ in our tests."], "values": {"filled_shells": {"C 2p": {"electrons_per_atom": 2.7, "centre_eV": -5.02, "lower_mark_eV": -8.8, "upper_mark_eV": -1.8}, "H 1s": {"electrons_per_atom": 0.6, "centre_eV": -5.01, "lower_mark_eV": -9.2, "upper_mark_eV": -3.1}, "O 2p": {"electrons_per_atom": 4.6, "centre_eV": -3.78, "lower_mark_eV": -8.2, "upper_mark_eV": -0.7}}, "shares_within_0.3_eV_of_the_valence_band_top_percent": {"O 2p": 48, "C 2p": 48, "H 1s": 2, "the rest": 2}, "shares_within_0.3_eV_of_the_conduction_band_bottom_percent": {"C 2p": 64, "O 2p": 26, "H 1s": 7, "the rest": 3}, "shares_of_the_highest_filled_state_percent": {"O 2p": 49, "C 2p": 47, "H 1s": 2, "the rest": 2}, "shares_of_the_lowest_empty_state_percent": {"C 2p": 63, "O 2p": 26, "H 1s": 8, "the rest": 3}}, "structure": {"cell": {"a": 7.324, "b": 8.26, "c": 8.874, "alpha": 85, "beta": 68.8, "gamma": 81.5}, "sites": [["C", "2i", 0.0188, 0.3964, 0.2862], ["C", "2i", 0.0819, 0.5618, 0.2818], ["C", "2i", 0.1473, 0.6236, 0.7558], ["C", "2i", 0.1917, 0.7921, 0.7701], ["C", "2i", 0.1908, 0.9141, 0.6291], ["C", "2i", 0.2765, 0.5109, 0.8011], ["C", "2i", 0.2798, 0.8622, 0.4587], ["C", "2i", 0.2915, 0.3304, 0.8191], ["C", "2i", 0.4021, 0.7545, 0.7816], ["C", "2i", 0.4328, 0.8488, 0.9067], ["H", "2i", 0.0248, 0.3644, 0.6203], ["H", "2i", 0.022, 0.9765, 0.8811], ["H", "2i", 0.0898, 0.6307, 0.1694], ["H", "2i", 0.2819, 0.2772, 0.7144], ["H", "2i", 0.2254, 0.547, 0.2953], ["H", "2i", 0.3319, 0.7319, 0.4508], ["H", "2i", 0.1692, 0.8946, 0.4018], ["H", "2i", 0.1714, 0.2908, 0.9252], ["H", "2i", 0.3321, 0.8211, 0.0278], ["H", "2i", 0.3241, 0.2508, 0.359], ["H", "2i", 0.4031, 0.9322, 0.3969], ["H", "2i", 0.4047, 0.9796, 0.88], ["H", "2i", 0.4315, 0.2831, 0.8328], ["H", "2i", 0.4145, 0.1803, 0.0996], ["O", "2i", 0.0547, 0.8626, 0.9129], ["O", "2i", 0.1103, 0.2713, 0.3273], ["O", "2i", 0.1164, 0.0541, 0.6646], ["O", "2i", 0.4119, 0.5773, 0.8347], ["O", "2i", 0.4563, 0.234, 0.3695]], "relaxed_in": "r²SCAN+rVV10", "starting_structure": "a measured one from the Crystallography Open Database"}, "ground_state": {"method": "r²SCAN+rVV10", "program": "our DFT code", "energy_above_hull_meV_per_atom": 191, "magnetic_order": "none"}, "notes_on_the_results": {"notes": ["The remaining notes are on the crystal's structure and ground state.", "Its volume ends 6% smaller than in the measured structure from which it began. The calculation leaves out thermal and zero-point expansion."]}, "run_times": {"this_property": ["Our DFT code, r²SCAN+rVV10 single point with density of states (58 atoms, 36 k-points, 392-point k-mesh for the density of states): 71 s on 16 vCPUs (AMD EPYC)."]}}